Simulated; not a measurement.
{"formula": "Ho3ReB7", "space_group": "Cmcm", "property": "Bader charges", "method": {"name": "r²SCAN, with Bader's analysis of the density", "program": "our DFT code", "known_error": "In our tests on ten compounds of lanthanides with 4f in the core, our DFT code's charge on the lanthanide was 0.03 to 0.08 e higher than VASP's, and no other element's differed by more."}, "notes": ["Sites are numbered by element in the order of the structure's list, and are given only where an element's atoms differ by 0.05 e or more.", "A Bader charge is not an oxidation state: in a salt it's usually smaller, and in an alloy it also counts how the atoms share the space.", "Our own script averages the atoms' charges, and gives any maximum of the density on a bond between two like atoms of a non-metal or metalloid to those atoms.", "Electrons between the atoms, as in an electride, count as an atom's unless the density has a maximum there.", "The values leave out spin–orbit coupling.", "The remaining notes are on the crystal's structure and ground state.", "Ho is calculated as trivalent, with its 4f electrons held in the core, so their moment and levels are left out. Its PAW file is pslibrary's, regenerated with an added f projector that was set by agreement with VASP."], "caution": "The crystal's structure or ground state is in some doubt; see the notes after the results.", "values": {"mean_charges_e": {"Ho": 1.57, "Re": 0.31, "B": -0.72}, "charges_of_unlike_sites_e": {"B1": -0.98, "B2": -0.84, "B3": -0.58, "B4": -0.59}, "mean_basin_volumes_Å3": {"Ho": 14.3, "Re": 14.6, "B": 10.1}}, "structure": {"cell": {"a": 3.515, "b": 15.692, "c": 9.309}, "sites": [["Ho", "4c", 0, 0.2421, 0.25], ["Ho", "8f", 0, 0.1051, 0.5597], ["Re", "4c", 0, 0.0531, 0.25], ["B", "4c", 0, 0.456, 0.25], ["B", "8f", 0, 0.2727, 0.5342], ["B", "8f", 0, 0.368, 0.6504], ["B", "8f", 0, 0.4797, 0.5955]], "relaxed_in": "r²SCAN", "starting_structure": "a calculated one from the Materials Project"}, "ground_state": {"method": "r²SCAN", "program": "our DFT code", "energy_above_hull_meV_per_atom": 0, "magnetic_order_without_4f_moments": "ferromagnetic", "kind_of_order_is_decided_in_this_method": false}, "notes_on_the_results": {"notes": ["The remaining notes are on the crystal's structure and ground state.", "The magnetic order is undecided, since the lowest states are too close to rank with confidence. DFT often gives a metal weak moments, outside its 4f shells, that the real one lacks, so this one's may not be real.", "A further run with spin–orbit coupling ended with markedly other moments than the ground state's, which may or may not be the coupling's doing."]}, "run_times": {"this_property": ["Our DFT code, r²SCAN single point with Bader charges (22 atoms, 432 k-points, spin-polarised): 73 s on 16 vCPUs (AMD EPYC)."]}}